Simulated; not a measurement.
{"formula": "MgAl2B28", "space_group": "Cm", "property": "electric field gradients and quadrupole couplings", "method": {"name": "r²SCAN", "program": "dft", "known_error": "In our tests on 74 crystals, 83 quadrupole couplings of various elements lay typically 10% from the measured ones, and within 25% four times in five, though small ones can be far off."}, "notes": ["The gradients are for atoms at rest. Vzz is the tensor's principal value of largest size. A coupling is the size of eQVzz/h, for the isotope's tabulated quadrupole moment Q (Stone, IAEA, INDC(NDS)-0833, 2021). A site's number counts its element's sites in the structure's order."], "caution": "Some of these results are doubtful; see the notes after them.", "structure": {"cell": {"a": 9.918, "b": 10.233, "c": 5.872, "beta": 125.71}, "sites": [["Mg", "2a", -0.0054, 0, 0.057], ["Al", "2a", 0.2738, 0, 0.9221], ["Al", "2a", 0.6108, 0, 0.8581], ["B", "4b", 0.0265, 0.1851, 0.3717], ["B", "4b", 0.0249, 0.1848, 0.6799], ["B", "4b", 0.0402, 0.3356, 0.5395], ["B", "4b", 0.1862, 0.3383, 0.1933], ["B", "4b", 0.1984, 0.1873, 0.3572], ["B", "4b", 0.1991, 0.1881, 0.0457], ["B", "4b", 0.2401, 0.403, 0.7378], ["B", "4b", 0.3143, 0.3324, 0.5666], ["B", "4b", 0.3161, 0.3302, 0.0692], ["B", "4b", 0.3382, 0.0852, 0.341], ["B", "4b", 0.3862, 0.417, 0.3889], ["B", "4b", 0.4064, 0.172, 0.6575], ["B", "4b", 0.4131, 0.1737, 0.1679], ["B", "4b", 0.4807, 0.0996, 0.9814]], "relaxed_in": "r²SCAN", "starting_structure": "a calculated one from the Materials Project"}, "values": {"sites": {"Mg": {"Vzz_1e21_V_per_m2": 2.01, "asymmetry": 0.48, "isotope": "25Mg", "quadrupole_coupling_size_MHz": 9.66, "highest_NQR_line_MHz": 2.78}, "Al1": {"Vzz_1e21_V_per_m2": 4.08, "asymmetry": 0.26, "Vzz_axis": "at 81° to its shortest bond (to B)", "isotope": "27Al", "quadrupole_coupling_size_MHz": 14.5, "highest_NQR_line_MHz": 4.28}, "Al2": {"Vzz_1e21_V_per_m2": -5.27, "asymmetry": 0.98, "isotope": "27Al", "quadrupole_coupling_size_MHz": 18.7, "highest_NQR_line_MHz": 4.96}, "B1": {"Vzz_1e21_V_per_m2": -0.93, "asymmetry": 0.47, "isotope": "11B", "quadrupole_coupling_size_MHz": 0.912, "highest_NQR_line_MHz": 0.472}, "B2": {"Vzz_1e21_V_per_m2": -0.49, "asymmetry": 0.83, "isotope": "11B", "quadrupole_coupling_size_MHz": 0.483, "highest_NQR_line_MHz": 0.268}, "B3": {"Vzz_1e21_V_per_m2": -0.98, "asymmetry": 0.45, "isotope": "11B", "quadrupole_coupling_size_MHz": 0.966, "highest_NQR_line_MHz": 0.499}, "B4": {"Vzz_1e21_V_per_m2": -0.72, "asymmetry": 0.66, "isotope": "11B", "quadrupole_coupling_size_MHz": 0.705, "highest_NQR_line_MHz": 0.378}, "B5": {"Vzz_1e21_V_per_m2": -0.86, "asymmetry": 0.32, "isotope": "11B", "quadrupole_coupling_size_MHz": 0.846, "highest_NQR_line_MHz": 0.43}, "B6": {"Vzz_1e21_V_per_m2": -0.47, "asymmetry": 0.35, "isotope": "11B", "quadrupole_coupling_size_MHz": 0.463, "highest_NQR_line_MHz": 0.236}, "B7": {"Vzz_1e21_V_per_m2": 0.69, "asymmetry": 0.75, "isotope": "11B", "quadrupole_coupling_size_MHz": 0.675, "highest_NQR_line_MHz": 0.368}, "B8": {"Vzz_1e21_V_per_m2": -1.21, "asymmetry": 0.51, "isotope": "11B", "quadrupole_coupling_size_MHz": 1.18, "highest_NQR_line_MHz": 0.617}, "B9": {"Vzz_1e21_V_per_m2": -1.14, "asymmetry": 0.28, "isotope": "11B", "quadrupole_coupling_size_MHz": 1.12, "highest_NQR_line_MHz": 0.567}, "B10": {"Vzz_1e21_V_per_m2": -0.96, "asymmetry": 0.36, "isotope": "11B", "quadrupole_coupling_size_MHz": 0.946, "highest_NQR_line_MHz": 0.483}, "B11": {"Vzz_1e21_V_per_m2": -1.39, "asymmetry": 0.15, "isotope": "11B", "quadrupole_coupling_size_MHz": 1.37, "highest_NQR_line_MHz": 0.687}, "B12": {"Vzz_1e21_V_per_m2": -1.18, "asymmetry": 0.51, "isotope": "11B", "quadrupole_coupling_size_MHz": 1.15, "highest_NQR_line_MHz": 0.601}, "B13": {"Vzz_1e21_V_per_m2": -0.72, "asymmetry": 0.94, "isotope": "11B", "quadrupole_coupling_size_MHz": 0.704, "highest_NQR_line_MHz": 0.401}, "B14": {"Vzz_1e21_V_per_m2": 0.86, "asymmetry": 0.53, "isotope": "11B", "quadrupole_coupling_size_MHz": 0.849, "highest_NQR_line_MHz": 0.444}}}, "ground_state": {"method": "r²SCAN", "program": "dft", "energy_above_hull_meV_per_atom": 22, "magnetic_order": "none"}, "notes_on_the_results": {"notes": ["By Löwdin's projections, Al1's p orbital along the axis of Vzz holds 0.33 electrons, and the two across it 0.46 each on average; Al2's p orbital along the axis of Vzz holds 0.54 electrons, and the two across it 0.40 each on average. These counts move charge from anions to cations, so they compare only between sites with like neighbours, and to about 0.03 electron. In our tests an imbalance of under 0.2 electron followed the gradient poorly.", "Where the asymmetry is near 1, Vzz's sign and axis say little.", "The remaining notes are on the crystal's structure and ground state.", "The crystal's relaxation moved far from the starting structure.", "The crystal lies 22 meV per atom above another structure of this formula, one from the Materials Project in space group P1.", "At its size, the gap in r²SCAN is typically 20 to 40% too narrow, by our tests, and can be under half the real one."]}, "run_times": {"this_property": ["r²SCAN single point with electric field gradients (31 atoms, 168 k-points): 7 s on 16 vCPUs (AMD EPYC).", "r²SCAN single point (31 atoms, 168 k-points): 11 s on 16 vCPUs (AMD EPYC).", "Together these used 4.8 vCPU-minutes."]}}